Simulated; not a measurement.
{"formula": "YNi2Ga", "space_group": "Pmma", "property": "orbital make-up of the electronic states", "method": {"name": "r²SCAN, with Löwdin's projections of the states", "program": "our DFT code", "known_error": "In our tests on 61 crystals, our DFT code and VASP agreed within 0.05 eV on a centre and 1 point on a share nine times in ten, but another choice of orbitals often changes a share by 10 to 60% of itself, and typically moves a centre by 0.1 eV, or by 0.3 for an early metal's d and 0.7 for a metal's p."}, "notes": ["Our DFT code projects the states on free atoms' orbitals, made orthogonal by Löwdin's method, and our own script averages over energy, so counts and shares are approximate.", "A shell's centre is the mean energy of the middle 80% of its filled states, over all its element's atoms, and its marks are the means around their 10% and 90% points. Its count includes its share of the bonds, so a formally empty shell has one too.", "Energies are from the Fermi level, and states are counted down to −12 eV, or −17 for Y 4d, Ga 4s and Ga 4p. A shell may have gaps between its marks, so its centre is a mean and needn't be a level. Weight in a distant band can pull a mark far out, and the centre too.", "Densities of states are of both spins, and are converged to about 5%, except beside narrow peaks and in dips. Those at the Fermi level are averaged over about 0.1 eV, so beside a steep edge they take in its tail.", "The rest of the states lies in shells that aren't named, such as most elements' outer s, or in no orbital, as between the atoms. Most metals' empty p shells aren't projected on, so their neighbours' counts and shares take in part of that weight.", "The d shell of Y is wide enough to take in part of the neighbours' states, so its weight in the filled states and at the Fermi level can be too high."], "structure": {"cell": {"a": 5, "b": 3.938, "c": 6.512}, "sites": [["Y", "2e", 0.25, 0, 0.294], ["Ni", "2b", 0, 0.5, 0], ["Ni", "2e", 0.25, 0, 0.8728], ["Ga", "2f", 0.25, 0.5, 0.6661]], "relaxed_in": "r²SCAN", "starting_structure": "a calculated one from the Alexandria database"}, "values": {"filled_shells": {"Y 4d": {"electrons_per_atom": 2.2, "centre_eV": -2.61, "lower_mark_eV": -6.0, "upper_mark_eV": -0.5}, "Ni 3d": {"electrons_per_atom": 8.9, "centre_eV": -1.97, "lower_mark_eV": -3.4, "upper_mark_eV": -0.8}, "Ga 4s": {"electrons_per_atom": 1.2, "centre_eV": -6.89, "lower_mark_eV": -8.5, "upper_mark_eV": -3.0}, "Ga 4p": {"electrons_per_atom": 2.4, "centre_eV": -2.84, "lower_mark_eV": -5.7, "upper_mark_eV": -0.7}}, "states_at_the_fermi_level_per_eV_per_atom": 0.51, "mean_states_per_eV_per_atom_in_ranges_from_the_fermi_level": {"−1.5 to 0 eV": 1.35, "−0.3 to 0 eV": 0.6, "0 to 0.3 eV": 0.57, "0 to 1.5 eV": 0.57}, "shares_at_the_fermi_level_percent": {"Ni 3d": 47, "Y 4d": 21, "Ga 4p": 16, "Ga 4s": 2, "the rest": 14}, "states_at_the_fermi_level_per_eV_per_atom_of_its_element": {"Y 4d": 0.43, "Ni 3d": 0.48, "Ga 4s": 0.033, "Ga 4p": 0.33}}, "ground_state": {"method": "r²SCAN", "program": "our DFT code", "energy_above_hull_meV_per_atom": 10, "magnetic_order": "none"}, "notes_on_the_results": {"notes": ["Within 1.5 eV of the Fermi level the density of states, per eV and atom and averaged over about 0.1 eV, is highest (2.36) at −1.05 eV. Within 1.5 eV of the Fermi level it is lowest (0.43) at +0.65 eV."]}, "run_times": {"this_property": ["Our DFT code, r²SCAN single point with density of states (8 atoms, 378 k-points, 2,210-point k-mesh for the density of states): 26 s on 16 vCPUs (AMD EPYC)."]}}